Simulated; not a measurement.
{"formula": "Ba2Zn2Al", "space_group": "C2/m", "property": "plasma frequency and Fermi velocity", "method": {"name": "r²SCAN", "program": "The DFT code and BoltzTraP2 26.3.1", "known_error": "In our tests on 28 metals, its plasma frequencies missed the measured ones by 13% in the median and were mostly too high, most of all in the magnets Fe and FeSn, at 1.7 and 2.6 times the measured."}, "notes": ["BoltzTraP2 interpolated the bands from 1411 irreducible k-points. The sums over the Fermi surface are at 300 K, without spin–orbit coupling. The plasma frequency is Drude's, unscreened. All electrons are taken to have one mean free path λ, which isn't calculated. Correlations that make electrons heavier are left out."], "structure": {"cell": {"a": 12.85, "b": 4.558, "c": 12.093, "beta": 118.59}, "sites": [["Ba", "4i", 0.0002, 0, 0.3448], ["Ba", "4i", 0.1992, 0, 0.1143], ["Zn", "4i", 0.304, 0, 0.4457], ["Zn", "4i", 0.4957, 0, 0.8845], ["Al", "4i", 0.2911, 0, 0.6591]], "relaxed_in": "r²SCAN", "starting_structure": "a calculated one from the Alexandria database"}, "values": {"plasma_frequency_eV": 2.53, "rms_fermi_velocity_1e5_m_per_s": 3.04, "resistivity_times_mean_free_path_1e-16_ohm_m2": 27.0, "lowest_plasma_frequency_eV": 1.55, "highest_plasma_frequency_eV": 3.16, "resistivity_times_mean_free_path_along_best_axis_1e-16_ohm_m2": 16.9, "resistivity_times_mean_free_path_along_worst_axis_1e-16_ohm_m2": 53.8}, "ground_state": {"method": "r²SCAN", "program": "dft", "energy_above_hull_meV_per_atom": 44, "magnetic_order": "none"}, "notes_on_the_results": {"notes": ["The plasma frequency is 3.16 eV along b, 2.60 at 6° from the normal to the ab plane and 1.55 at 6° from a, with a root mean square of 2.53. On their own k-mesh, these sums have 0.82 states per eV and atom at the Fermi level.", "The resistivity times λ is 16.9 × 10⁻¹⁶ Ω m² along b, 30.0 at 9° from the normal to the ab plane and 53.8 at 9° from a, with a harmonic mean of 27.0."]}, "run_times": {"this_property": ["r²SCAN single point with band energies, 7 runs (10 atoms, 160 k-points): from 11 s (bands at 208 k-points) to 40 s (bands at 1,411 k-points) on 16 vCPUs (AMD EPYC), summing to 2.4 min.", "BoltzTraP2, band interpolation and Boltzmann transport, 4 runs (10 atoms): from 2 s (6 bands, 72 irreducible k-points) to 7 s (7 bands, 1,411 irreducible k-points) on 4 vCPUs (AMD EPYC), summing to 14 s.", "Together these used 40 vCPU-minutes."]}}